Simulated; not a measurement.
{"material": "I4₁/amd YSi₂(001) on Fd-3m PrMg₂(100)", "family": "joints between two conductors", "design": {"substrate": "PrMg2", "film": "YSi2", "fit": 1}, "method": "One abrupt interface between two stoichiometric slabs in vacuum, at 0 K, with the film strained to the substrate. Indices are on the axes of each space group's standard setting. Each crystal was relaxed beforehand in r²SCAN+rVV10 in VASP. The learned potential PET-MAD ranked its faces and endings, and with D3 chose the arrangement, and but for magnetic metals and some other magnets set the film's thinning and inner displacements and each slab's far face, which DFT holds as they are. r²SCAN+rVV10 in our DFT code (PAW, 480 eV, dipole correction) relaxed up to 6 Å on each side of the interface, and the same atoms of each slab alone, for up to three pairs of endings. The values are those of the pair with the highest work of separation less the cost of its two cuts, which is the potential's less what the bare slabs gain in DFT.", "check_against_measurements": {"summary": "The works were compared with published values for 30 pairs. The 6 pairs of solid elements, whose values rest on estimated surface energies, were 0.27 J/m² off (root mean square), but the 24 of a metal on a carbide, nitride or boride, mostly measured as liquid drops and then raised by 28% (the median by which the solid metals' calculated surface energies exceed their liquids' measured surface tensions), were 1.3 J/m² too high on average, and their differences hardly beat predicting none (1.15 against 1.26 J/m²). The work functions of 41 faces, nearly all of elements, were 0.31 eV off, and 0.11 eV too low on average. Works between other compounds, and the distance, are unchecked. About a fifth of the library was added after this comparison: most of its magnets, ordered alloys and semimetals, every crystal of over 24 atoms, and those with Pr, Nd or a noble gas.", "properties": {"work of separation": {"bar": "missed, with an error in a change of 1.18 J/m², against a bar of 0.45 and 1.44 for predicting no change", "least_change_taken_as_resolved": "1.45 J/m²"}, "contact potential": {"bar": "missed, with an error in a change of 0.41 eV, against a bar of 0.30 and 0.82 for predicting no change", "least_change_taken_as_resolved": "0.45 eV"}}}, "warnings": ["The 4f electrons of Pr are held in the core, as for a trivalent atom, by pslibrary's PAW files with an added f projector that was set by agreement with VASP.", "Nothing tests how far the two crystals would react in time, or whether this interface could be grown. Other faces, endings or oxygen contents can give very different values."], "caution": "Some of these results are doubtful; see the notes after them.", "substrate": {"formula": "PrMg2", "space_group": "Fd-3m", "lattice_lengths_A": [8.689, 8.689, 8.689], "face": "(100)", "cells_in_the_ending": 1, "outer_planes_before_relaxing": "Pr, Mg₂ at 1.1 Å, Pr at 2.2 Å", "on_the_relaxed_bare_face": "each element's outermost atom lies at a depth of 0.0 Å for Pr and 0.7 Å for Mg", "bare_work_function_eV": 3.08}, "film": {"formula": "YSi2", "space_group": "I4_1/amd", "lattice_lengths_A": [3.953, 3.953, 14.593], "face": "(001)", "cells_in_the_ending": 1, "outer_planes_before_relaxing": "Si, Y at 1.2 Å, Si at 2.4 Å", "on_the_relaxed_bare_face": "each element's outermost atom lies at a depth of 0.0 Å for Si and 2.4 Å for Y", "note": "The lattice lengths are the unstrained crystal's, and the bare levels the strained film's.", "bare_work_function_eV": 4.69}, "fit": "5 cells of YSi₂(001) on 2 of PrMg₂(100), with [120] along [001], in 75.5 Å² and 96 atoms; the film is strained by −1.7% and −1.7% in the plane and +2.4% along its normal", "values": {"work_of_separation_J_per_m2": 2.14, "shortest_distance_across_A": 2.71, "contact_potential_eV": 1.61}, "standard_errors": {"work_of_separation_J_per_m2": 0.03, "contact_potential_eV": 0.23, "shortest_distance_across_A": 0.1}, "definitions": {"work_of_separation_J_per_m2": "The energy to part the interface into two relaxed slabs, with the film still strained.", "shortest_distance_across_A": "The shortest distance between an atom of the substrate and one of the film.", "contact_potential_eV": "The film's work function less the substrate's, on the bare faces that join.", "standard_errors": "Rough allowances for tied endings, a field in a slab, charge in r²SCAN's bands or a semimetal's gap on the k-mesh. They aren't statistical, and leave out the method's own error."}, "search": ["the learned potential PET-MAD, with D3's dispersion, relaxed 48 placings of 3 pairs of endings, and has a work of separation of 2.16 J/m² for this one", "PrMg₂ ends, before relaxing and in one cell of its face, in Pr, Mg₂ at 1.1 Å, Pr at 2.2 Å", "YSi₂ ends, before relaxing and in one cell of its face, in Si, Y at 1.2 Å, Si at 2.4 Å", "the potential has no spin, and was given La in place of Pr"], "other_endings": ["in the same DFT with PrMg₂ ending in Mg₂, Pr at 1.1 Å, Mg₂ at 2.2 Å, which ranks 0.06 J/m² behind: contact potential +1.15 eV and work of separation 2.16 J/m², with a bare work function of 3.54 eV for PrMg₂ and Si–Mg nearest across (its joined cell's furthest atom, of Si, moved 2.29 Å; less sure, for a rearranged joined cell and a rearranged bare slab)", "in the same DFT with PrMg₂ ending in Mg, Pr at 1.1 Å, Mg₂ at 2.2 Å (the cut goes through a plane of Mg₂, and leaves it partly filled, with Mg), which ranks 0.19 J/m² behind: contact potential +1.35 eV and work of separation 2.09 J/m², with a bare work function of 3.34 eV for PrMg₂ and Si–Mg nearest across (its joined cell's furthest atom, of Si, moved 2.29 Å; less sure, for a rearranged joined cell, a rearranged bare slab and the start of a reaction or of mixing)", "another pair of endings ties with the first, in this ranking or in the potential's alone, so its values could have come first"], "bonding": "shortest distance across 2.71 Å (Si–Mg, the film's atom first); contacts within 1.17 times their covalent radii and 0.7 Å of both atoms' shortest: Si–Mg 7.9 per nm² at 2.71–2.86 Å, Si–Pr 15.9 per nm² at 2.75–3.36 Å, Y–Pr 2.6 per nm² at 3.28–3.35 Å", "structure": {"cell_A": [[6.144, 6.144, 0.0], [-6.144, 6.144, 0.0], [0.0, 0.0, 40.32]], "symbols": "Mg Mg Pr Mg Mg Pr Mg Mg Pr Mg Mg Pr Mg Mg Pr Mg Mg Pr Mg Mg Pr Mg Mg Pr Mg Mg Pr Mg Mg Pr Mg Mg Pr Mg Mg Pr Si Y Si Si Y Si Si Y Si Si Y Si Si Y Si Si Y Si Si Y Si Si Y Si Si Y Si Si Y Si Si Y Si Si Y Si Si Y Si Si Y Si Si Y Si Si Y Si Si Y Si Si Y Si Si Y Si Si Y Si", "substrate_atoms": 36, "positions_from_the_learned_potential_A": [[1.54, 3.07, 7.04], [-1.55, 9.22, 7.04], [-3.08, 6.14, 8.08], [-0.0, 4.63, 9.11], [-0.01, 1.52, 9.11], [3.07, 3.08, 10.08], [-1.54, 6.14, 11.29], [-4.61, 6.15, 11.28], [-0.0, 3.07, 12.37], [-3.07, 7.68, 13.46], [3.07, 4.61, 13.46], [6.11, 6.17, 14.61], [1.49, 3.11, 15.61], [-1.48, 9.25, 15.5], [-3.06, 6.14, 16.62], [0.08, 4.62, 18.07], [-0.09, 1.55, 18.06], [-2.84, 8.74, 18.36], [1.54, 9.21, 7.04], [-1.55, 3.07, 7.04], [3.06, 6.14, 8.08], [-0.0, 10.77, 9.11], [-0.01, 7.66, 9.11], [3.07, 9.22, 10.08], [4.61, 6.14, 11.29], [1.54, 6.15, 11.28], [-0.0, 9.22, 12.37], [3.07, 7.68, 13.46], [-3.07, 4.61, 13.46], [0.03, 6.14, 14.6], [1.47, 9.2, 15.5], [-1.5, 3.04, 15.61], [3.06, 6.13, 17.34], [-0.09, 10.9, 17.81], [0.09, 7.56, 17.79], [-3.3, 3.55, 18.36], [-1.95, 3.67, 33.28], [0.51, 4.9, 32.16], [-1.94, 3.68, 30.98], [-0.1, 3.06, 29.7], [-1.33, 5.52, 28.49], [-0.1, 3.06, 27.36], [0.51, 4.9, 26.06], [-1.95, 3.66, 24.89], [0.46, 4.96, 23.68], [-1.33, 5.56, 22.24], [-0.1, 3.07, 21.33], [-4.24, 6.33, 19.54], [1.74, 2.44, 33.28], [-1.95, 9.82, 32.16], [1.74, 2.45, 30.98], [-2.56, 7.97, 29.7], [2.36, 4.29, 28.49], [-2.56, 7.97, 27.36], [-1.94, 9.82, 26.06], [1.74, 2.46, 24.89], [-1.94, 9.88, 23.69], [2.32, 4.39, 22.42], [-2.6, 8.05, 21.54], [-1.86, 5.92, 19.61], [2.96, 6.13, 33.28], [-0.72, 1.22, 32.16], [2.97, 6.13, 30.98], [4.81, 5.52, 29.7], [3.59, 7.97, 28.49], [4.82, 5.52, 27.36], [-0.72, 1.22, 26.06], [2.97, 6.13, 24.92], [-0.67, 1.17, 23.69], [3.63, 7.87, 22.38], [4.84, 5.4, 21.24], [-0.05, 9.23, 19.95], [0.51, 11.05, 33.28], [-3.18, 6.13, 32.16], [0.51, 11.05, 30.98], [-3.79, 4.29, 29.7], [-5.01, 6.74, 28.49], [-3.78, 4.29, 27.36], [-3.17, 6.13, 26.06], [0.53, 11.03, 24.89], [-3.18, 6.13, 23.67], [-5.03, 6.72, 22.23], [-3.75, 4.22, 21.54], [3.91, 7.71, 19.99], [-0.72, 7.36, 33.28], [1.74, 8.59, 32.16], [-0.72, 7.36, 30.98], [1.13, 6.74, 29.7], [-0.1, 9.2, 28.49], [1.13, 6.75, 27.36], [1.74, 8.59, 26.06], [-0.73, 7.37, 24.9], [1.76, 8.51, 23.68], [-0.09, 9.18, 22.41], [1.11, 6.83, 21.17], [2.13, 4.49, 20.03]], "relaxed_positions_A": [[1.54, 3.07, 7.04], [-1.55, 9.22, 7.04], [-3.08, 6.14, 8.08], [-0.0, 4.63, 9.11], [-0.01, 1.52, 9.11], [3.07, 3.08, 10.08], [-1.54, 6.14, 11.29], [-4.61, 6.15, 11.28], [0.0, 3.07, 12.37], [-3.07, 7.68, 13.46], [3.07, 4.61, 13.46], [6.05, 6.13, 14.58], [1.5, 3.08, 15.63], [-1.47, 9.24, 15.51], [-3.05, 6.14, 16.59], [0.07, 4.6, 18.05], [-0.07, 1.56, 18.06], [-2.81, 8.76, 18.4], [1.54, 9.21, 7.04], [-1.55, 3.07, 7.04], [3.06, 6.14, 8.08], [-0.0, 10.77, 9.11], [-0.01, 7.66, 9.11], [3.07, 9.22, 10.08], [4.61, 6.14, 11.29], [1.54, 6.15, 11.28], [0.0, 9.22, 12.37], [3.07, 7.68, 13.46], [-3.07, 4.61, 13.46], [0.11, 6.17, 14.57], [1.48, 9.2, 15.5], [-1.47, 3.06, 15.61], [3.07, 6.12, 17.43], [-0.06, 10.89, 17.81], [0.11, 7.56, 17.79], [-3.27, 3.5, 18.36], [-1.97, 3.68, 33.35], [0.49, 4.91, 32.23], [-1.97, 3.68, 31.05], [-0.12, 3.06, 29.77], [-1.35, 5.52, 28.56], [-0.12, 3.06, 27.43], [0.49, 4.91, 26.13], [-1.97, 3.67, 24.95], [0.46, 4.94, 23.69], [-1.34, 5.55, 22.32], [-0.12, 3.09, 21.4], [-4.2, 6.3, 19.48], [1.71, 2.45, 33.35], [-1.97, 9.82, 32.23], [1.72, 2.45, 31.05], [-2.58, 7.98, 29.77], [2.34, 4.29, 28.56], [-2.58, 7.98, 27.43], [-1.97, 9.82, 26.13], [1.72, 2.46, 24.94], [-1.95, 9.86, 23.72], [2.33, 4.37, 22.41], [-2.6, 8.02, 21.58], [-1.83, 5.88, 19.61], [2.94, 6.13, 33.35], [-0.74, 1.22, 32.23], [2.95, 6.14, 31.05], [4.79, 5.52, 29.77], [3.56, 7.98, 28.56], [4.79, 5.52, 27.43], [-0.74, 1.22, 26.13], [2.95, 6.13, 24.96], [-0.73, 1.2, 23.72], [3.58, 7.91, 22.37], [4.83, 5.41, 21.33], [-0.06, 9.23, 19.96], [0.48, 11.05, 33.35], [-3.2, 6.14, 32.23], [0.49, 11.05, 31.05], [-3.81, 4.29, 29.77], [-5.04, 6.75, 28.56], [-3.81, 4.29, 27.43], [-3.2, 6.13, 26.13], [0.49, 11.04, 24.95], [-3.18, 6.13, 23.72], [-5.05, 6.74, 22.39], [-3.8, 4.26, 21.58], [3.94, 7.68, 19.97], [-0.75, 7.36, 33.35], [1.72, 8.59, 32.23], [-0.74, 7.37, 31.05], [1.1, 6.75, 29.77], [-0.12, 9.21, 28.56], [1.11, 6.75, 27.43], [1.72, 8.59, 26.13], [-0.74, 7.37, 24.95], [1.73, 8.53, 23.71], [-0.12, 9.18, 22.41], [1.09, 6.82, 21.25], [2.1, 4.49, 20.0]], "largest_force_eV_per_A": 0.044}, "notes_on_the_results": {"warnings": ["Alone, the slab of YSi₂ has rearranged, moving an atom of Si by 2.4 Å. Its bare levels are that slab's, and the work is measured against it."]}, "run_times": ["structure search with the learned potential PET-MAD and D3 (96 atoms): 191 s on 16 vCPUs (AMD EPYC).", "r²SCAN+rVV10 relaxation of a slab in our DFT code, 7 runs (36 to 96 atoms): 28 to 259 s each on 16 vCPUs (AMD EPYC).", "r²SCAN+rVV10 single point of a slab in our DFT code, 7 runs (36 to 96 atoms): 33 to 234 s each on 16 vCPUs (AMD EPYC, Intel Xeon)."]}